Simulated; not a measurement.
{"formula": "NdOs4B4", "space_group": "P4_2/n", "property": "surface energy and work function", "of": {"face": "(1 0 0)", "termination": "B, with B at 0.41 Å and Os at 0.55 Å beneath it as cut"}, "method": {"name": "r²SCAN on a slab", "program": "our DFT code", "known_error": "In our r²SCAN tests, work functions were 0.2 eV too low on average and up to 0.7 (37 faces of 16 crystals), and five elements' mean surface energies within 21% of measurement; compounds' are untested."}, "notes": ["The surface stress is rough: in our test on one face of a metal, it went from 0.8 to 1.9 N/m with the mesh and the thickness.", "The cut breaks 13.2 Nd–B (2.92 to 3.07 Å), 13.2 Nd–Os (3.21 to 3.22 Å), 13.2 Os–B (2.15 Å), 6.6 B–B (1.78 Å) and 6.6 Os–Os (2.92 Å) bonds per nm², besides 6.6 Nd–B (3.47 Å) contacts, for the two new faces together.", "The slab is bare and stoichiometric. A learned potential (PET-OMat) chose its cut and starting positions, from which r²SCAN relaxed it. A reconstruction may have been missed, and no other thickness was tried.", "The values leave out spin–orbit coupling.", "The remaining notes are on the crystal's structure and ground state.", "Nd is calculated as trivalent, with its 4f electrons held in the core, so their moment and levels are left out. Its PAW file is pslibrary's, regenerated with an added f projector that was set by agreement with VASP.", "The ground state's values with spin–orbit coupling are our DFT code's without it, plus the changes that VASP finds in r²SCAN, since our DFT code can't add it with our PAW files that hold 4f electrons in the core."], "values": {"surface_energy_J_per_m2": 2.5, "work_function_eV": 5.11, "tensile_surface_stress_averaged_over_directions_N_per_m": 0.1, "outer_atoms_move_out_from_slab_middle_A": {"B": -0.34}}, "structure": {"origin_choice": 2, "cell": {"a": 7.593, "c": 3.988}, "sites": [["Nd", "2a", 0.25, 0.25, 0.25], ["Os", "8g", 0.1043, 0.6439, 0.1387], ["B", "8g", 0.0313, 0.9143, 0.1401]], "relaxed_in": "r²SCAN", "starting_structure": "a measured one from the Crystallography Open Database", "slab": {"atoms": 36, "thickness_A": 15.2, "surface_cell": {"a": 3.99, "b": 7.59, "gamma": 90.0}}}, "ground_state": {"method": "r²SCAN", "program": "our DFT code", "energy_above_hull_meV_per_atom": 0, "magnetic_order_without_4f_moments": "none"}, "notes_on_the_results": {"notes": ["Another cut of this face gives 2.47 J/m²."]}, "run_times": {"this_property": ["The learned potential PET-OMat, first guess at the structure, which DFT may not use (18 atoms): 9 s on 4 vCPUs (Intel Xeon).", "The learned potential PET-OMat, screening and relaxations of candidate slabs, 3 runs (at most 112 atoms): from 73 s (1 face) to 4.9 min (13 faces) on 16 vCPUs (Intel Xeon), summing to 8.2 min.", "Our DFT code, r²SCAN relaxation in a fixed cell, 5 runs (cell with vacuum): from 41 s (36 atoms, 40 k-points, 7 steps) to 5.1 min (72 atoms, 25 k-points, 8 steps) on 16 vCPUs, summing to 11 min.", "Our DFT code, r²SCAN single point, 10 runs: from 28 s (18 atoms, 1,088 k-points) to 4.6 min (72 atoms, 56 k-points, cell with vacuum) on 16 vCPUs, summing to 19 min.", "Together these used 10 vCPU-hours.", "These runs were for 5 cuts of its faces together."]}}